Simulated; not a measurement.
{"formula": "K3PO3S", "space_group": "R3c", "property": "relaxed structure and formation energy", "method": {"name": "r²SCAN", "program": "dft", "known_error": "On oxides and halides in our tests, it missed measured formation enthalpies by 0.07 eV per atom and volumes by 1% on average. Its competing phases and elements may have used any of our builds. Put on one zero, their energies agreed within 0.13 meV per atom in nine of ten, but about one magnetic run in fifty ended in another state."}, "notes": ["A learned potential took the relaxation's first steps, and DFT finished it. No distortion of lower symmetry was looked for, except any that an order of spins or orbitals brings, so the crystal may be unstable against one.", "The hull is built from a list of measured and predicted phases of these elements, in the same method. Most of those were relaxed by a learned potential and then loosely by DFT, which in a few left the potential's cell as it was.", "The formation energy is relative to bcc K, black P (measured enthalpies usually start from red P or else from white P, which lies higher), O₂ molecules and orthorhombic S₈.", "The gap in r²SCAN is typically 20 to 30% too narrow, by our tests."], "values": {"formation_energy_eV_per_atom": -2.11, "energy_above_hull_meV_per_atom": 12, "cohesive_energy_eV_per_atom": 4.29, "band_gap_eV": 4.36, "gap_is_direct": true, "least_direct_gap_eV": 4.36, "density_g_per_cm3": 2.33, "volume_Å3_per_atom": 20.32, "magnetic_order": "none", "dimensions_of_bonding": 3, "is_polar": true, "nearest_neighbours_Å": {"P–O": 1.54, "P–S": 2.12, "K–O": 2.7}, "neighbours": {"K": "4 O (2 at 2.70, 1 at 2.76 and 1 at 2.80 Å) and 2 S at 3.26 and 3.32 Å", "P": "3 O at 1.54 Å and 1 S at 2.12 Å", "O": "1 P at 1.54 Å and 4 K (2 at 2.70, 1 at 2.76 and 1 at 2.80 Å)", "S": "1 P at 2.12 Å and 6 K (3 at 3.26 and 3 at 3.32 Å)"}, "shortest_distances_of_other_pairs_Å": {"K–P": 3.25, "K–K": 3.63}, "lowest_mixture_of_other_formulas": [{"formula": "K3PO4", "space_group": "Pnma", "share_of_atoms": 0.75, "formation_energy_eV_per_atom": -2.393, "structure_is_from": "the Materials Project"}, {"formula": "K3PS4", "space_group": "Pnma", "share_of_atoms": 0.25, "formation_energy_eV_per_atom": -1.186, "structure_is_from": "the Materials Project"}], "energy_above_that_mixture_meV_per_atom": -19}, "structure": {"cell": {"a": 9.295, "c": 13.035}, "sites": [["K", "18b", 0.0015, 0.311, 0], ["P", "6a", 0, 0, 0.2887], ["O", "18b", 0.0081, 0.1616, 0.8237], ["S", "6a", 0, 0, 0.1262]], "relaxed_in": "r²SCAN", "before_relaxation": {"source": "a calculated one, made by putting other elements into a structure from the Materials Project or the Crystallography Open Database and relaxing it with the learned potential PET-OMat", "space_group": "R3c", "cell": {"a": 9.434, "c": 13.169}, "sites": [["K", "18b", 0.0008, 0.3107, 0], ["P", "6a", 0, 0, 0.2879], ["O", "18b", 0.0068, 0.1603, 0.823], ["S", "6a", 0, 0, 0.1266]]}}, "notes_on_the_results": {"notes": ["The crystal lies 12 meV per atom above another structure of this formula, one from OQMD in space group P2_1/m. That structure has a formation energy of −2.122 eV per atom and 19.3 Å³ per atom, and is listed with 16 atoms in its primitive cell. On its own mesh of k-points, that structure's gap is 4.6 eV in r²SCAN.", "No moments survive from a start with parallel spins.", "The band gap is direct, at Γ."]}, "run_times": {"relaxation_and_ground_state": ["The learned potential PET-MAD, first guess at the structure, which DFT may not use (16 atoms): 8 s on 4 vCPUs (AMD EPYC).", "r²SCAN single point, 2 runs (16 atoms): 12 s (112 k-points) and 29 s (32 k-points, spin-polarised) on 4 vCPUs.", "r²SCAN relaxation (16 atoms, 32 k-points, 5 steps): 26 s on 4 vCPUs (Intel Xeon).", "r²SCAN single point with band energies (16 atoms, 32 k-points, bands at 42 k-points): 7 s on 16 vCPUs (AMD EPYC).", "r²SCAN single point with band energies (16 atoms, 32 k-points, bands at 11 k-points): 17 s on 4 vCPUs (Intel Xeon).", "Together these used 8.0 vCPU-minutes."]}}